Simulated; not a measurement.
{"formula": "CuMg2Se3", "space_group": "P6_3/mcm", "property": "relaxed structure and formation energy", "method": {"name": "r²SCAN", "program": "dft", "known_error": "On compounds other than oxides and halides in our tests, it missed measured formation enthalpies by 0.06 eV per atom and volumes by 1.6% on average. Its competing phases and elements may have used any of our builds. Put on one zero, their energies agreed within 0.13 meV per atom in nine of ten, but about one magnetic run in fifty ended in another state."}, "notes": ["A learned potential took the relaxation's first steps, and DFT finished it. No distortion of lower symmetry was looked for, except any that an order of spins or orbitals brings, so the crystal may be unstable against one.", "The hull is built from a list of measured and predicted phases of these elements, in the same method. Most of those were relaxed by a learned potential and then loosely by DFT, which in a few left the potential's cell as it was.", "In our tests the cohesive energies of 22 transition metals missed by 0.4 eV per atom on average, and a compound carries its elements' errors in proportion.", "The states at the Fermi level are averaged over about 0.1 eV.", "The formation energy is relative to fcc Cu, hcp Mg and trigonal Se.", "Our list of phases has no other structure of this formula, so none was compared."], "structure": {"cell": {"a": 6.561, "c": 6.828}, "sites": [["Cu", "2a", 0, 0, 0.25], ["Mg", "4d", "1/3", "2/3", 0], ["Se", "6g", 0.3506, 0, 0.25]], "relaxed_in": "r²SCAN", "before_relaxation": {"source": "a calculated one from the Alexandria database", "space_group": "P6_3/mcm", "cell": {"a": 6.603, "c": 6.904}, "sites": [["Cu", "2a", 0, 0, 0.25], ["Mg", "4d", "1/3", "2/3", 0], ["Se", "6g", 0.352, 0, 0.25]]}}, "values": {"formation_energy_eV_per_atom": -0.938, "energy_above_hull_meV_per_atom": 112, "cohesive_energy_eV_per_atom": 3.42, "band_gap_eV": 0.0, "states_at_fermi_level_per_eV_per_atom": 0.39, "unenhanced_sommerfeld_coefficient_mJ_per_K2_per_mol_of_atoms": 0.93, "density_g_per_cm3": 4.55, "volume_Å3_per_atom": 21.21, "magnetic_order": "none", "dimensions_of_bonding": 3, "is_polar": false, "nearest_neighbours_Å": {"Cu–Se": 2.3, "Mg–Se": 2.73}, "neighbours": {"Cu": "3 Se at 2.30 Å [CuSe₃ trigonal plane]", "Mg": "6 Se at 2.73 Å [MgSe₆ octahedron, angles 85 to 98°]", "Se": "1 Cu at 2.30 Å and 4 Mg at 2.73 Å"}, "shortest_distances_of_other_pairs_Å": {"Cu–Cu": 3.41, "Mg–Mg": 3.41}, "lowest_mixture_of_other_formulas": [{"formula": "MgSe", "space_group": "P6_3mc", "share_of_atoms": 0.667, "formation_energy_eV_per_atom": -1.473, "structure_is_from": "the Materials Project"}, {"formula": "CuSe", "space_group": "P-3m1", "share_of_atoms": 0.333, "formation_energy_eV_per_atom": -0.203, "structure_is_from": "our own calculations"}], "energy_above_that_mixture_meV_per_atom": 112}, "notes_on_the_results": {"notes": ["Through its 3 Se, Cu shares corners with 12 Mg. Through its 6 Se, Mg shares faces with 2 Mg, edges with 3 Mg, and corners with 6 Cu and 6 Mg (Mg–Se–Mg 138°).", "The MgSe in the mixture lies 11 meV per atom below a measured form, which is in space group Fm-3m (COD 9008673).", "No lower state came from starting with parallel or opposed spins."]}, "run_times": {"relaxation_and_ground_state": ["The learned potential PET-MAD, first guess at the structure, which DFT may not use (12 atoms): 13 s on 4 vCPUs (AMD EPYC).", "r²SCAN single point, 10 runs (12 atoms): from 10 s (180 k-points, light settings) to 32 s (135 k-points, spin-polarised, light settings) on 4 vCPUs (AMD EPYC), summing to 3.1 min.", "r²SCAN single point, 4 runs (24 atoms, spin-polarised, light settings): from 16 s (90 k-points) to 21 s (108 k-points) on 16 vCPUs (AMD EPYC), summing to 71 s.", "r²SCAN relaxation (12 atoms, 6×6×6 k-mesh, 6 steps): 8 s on 16 vCPUs (AMD EPYC).", "r²SCAN single point with band energies (12 atoms, 6×6×6 k-mesh, bands at 92 k-points): 12 s on 16 vCPUs (AMD EPYC).", "Together these used 37 vCPU-minutes."]}}